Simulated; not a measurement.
{"reaction": "ScCp3 + HF → ScCp2F + CpH", "what": "Exchange of Cp in tris(cyclopentadienyl)scandium with HF, in the gas", "ligands": {"Cp": "cyclopentadienyl"}, "about": "Each species is calculated as one uncharged molecule in vacuum, in its lowest form found, whatever its form in a real solid, liquid or vapour. Molecules are chosen to fill series, and some have never been made.", "series": ["Exchange of Cp in MCp3 with HF, in the gas", "Exchange of Cp in ScCp3 with a co-reactant, in the gas"], "method": {"program": "The DFT code, in Gaussian basis sets, with all electrons and scalar relativity (X2C).", "structures": "Shapes, conformers and spins were searched with the learned potential OrbMol-v2. The lowest few of each spin were then relaxed in PBE0-D3(BJ), which also gave the harmonic vibrations. That used x2c-TZVPPall on C and H, and the energies' basis on other atoms.", "energies": "Single points on those structures, each with a search for lower electronic states, in x2c-TZVPPall (quadruple zeta from K on) with added diffuse functions, and with no counterpoise correction. Open shells are unrestricted, and so is a singlet where that lowers it. Each species has the spin that is lowest in ωB97M-V, which is the main method. ωB97M(2) is a double hybrid.", "CCSD(T)": "On restricted Hartree–Fock orbitals, in x2c-TZVPPall, plus MP2's change on going to x2c-QZVPPall with added diffuse functions. Hf to Hg instead have cc-pwCVTZ-PP and cc-pwCVQZ-PP, with core potentials. The valence is correlated, with any shells just under it, and the rest is frozen. It isn't extrapolated to a complete basis.", "thermal_terms": "An ideal gas at 1 bar, of rigid rotors with PBE0-D3(BJ)'s unscaled harmonic vibrations. The entropy of modes under about 100 cm⁻¹ is damped by Grimme's formula. Only one conformer counts, so entropies and free energies of floppy molecules are rough. All the methods share these terms, and the spin–orbit shift.", "charges_and_bond_orders": "Intrinsic charges and spin populations come from the DFT code's own form of intrinsic atomic orbitals, and bond orders are Wiberg–Mayer indices in similar orbitals.", "spin_orbit_coupling": "Only degenerate radicals' first-order lowering is counted, from their PBE0 orbitals, or for a free atom from the DFT code's built-in PBE atom."}, "check_against_measurements": "This reaction counts as unchecked, as the check had too few cases like it. On 30 measured exchange enthalpies (nearly all the mean, per ligand, of replacing all of a centre's halides, methyls or hydrides with HF or water), ωB97M-V is off by a mean of 5 kJ/mol (11%), and passes the marks that were set beforehand.", "check_of_the_search": "Of 139 random reactions that were searched again, with 2.5 times the effort and other random starts, 0 of 263 species and 2 of 32 saddles came out over 4 kJ/mol lower. The largest fall in a barrier was 41 kJ/mol (13%). The reaction enthalpies moved by a mean of 0.1 kJ/mol (0.04%). That leaves out 1 whose repeat hadn't ended.", "products_less_reactants": {"enthalpy_at_298_K_kJ_per_mol": {"ωB97M-V": -99.3, "PBE0-D3(BJ)": -95.3, "r²SCAN-D4": -103.9, "ωB97M(2)": -93.6, "CCSD(T)": -93.6}, "agreement": "The 5 values agree on its sign. They span 10 kJ/mol, or 10% of ωB97M-V's.", "its_parts_kJ_per_mol": {"ωB97M-V electronic energy": -97.7, "spin–orbit shift": 0.0, "PBE0-D3(BJ) zero-point energy": 1.8, "heating to 298 K": -3.5}, "PBE0-D3(BJ)_entropy_at_298_K_J_per_mol_K": 62, "ωB97M-V_Gibbs_energy_at_1_bar_kJ_per_mol": {"298 K": -118, "500 K": -130, "700 K": -141}, "D3(BJ)_dispersion's_part_of_PBE0's_value_kJ_per_mol": 23.0}, "barrier": {"path": "One step, in the reactant's spin, in which one molecule of the co-reactant binds to the centre, and passes a hydrogen to the leaving ligand's donor atom. No other mechanism was searched, and one may be faster. Any complex of the two reactants isn't calculated here. Where a Lewis acid meets a base such as NH3 or H2O, the barrier from their complex can be higher by 100 kJ/mol or more.", "search": "It's the lowest found in 32 tries with the learned potential OrbMol-v2, refined in PBE0-D3(BJ). Only the potential's own saddle, which lies close by, was followed downhill to both sides.", "check_against_measurements": "This kind of step is unchecked, as the check had no such case. A check on 9 measured activation energies (of β-hydride elimination from alkyls of B, Al and Ga, and of the decay of SiH4, Si2H6 and GeH4) missed its marks, as only 5 gave a saddle in PBE0. With ωB97M-V added for such saddles, 9 of the same cases give one, and ωB97M-V is off by a mean of 10 kJ/mol (6.3%), and most on Si2H6, whose saddle lies under its products. Its changes between like molecules are 83% off, and too few are clear for a verdict.", "notes": ["The saddle lies below the separate reactants, which first bind to each other."], "from_the_separate_reactants_to_the_saddle_without_tunnelling": {"enthalpy_at_298_K_kJ_per_mol": {"ωB97M-V": -54.2, "PBE0-D3(BJ)": -59.2, "r²SCAN-D4": -70.7, "ωB97M(2)": -47.8, "CCSD(T)": -46.7}, "agreement": "The 5 values agree on its sign. They span 24 kJ/mol, or 44% of ωB97M-V's.", "its_parts_kJ_per_mol": {"ωB97M-V electronic energy": -43.3, "spin–orbit shift": 0.0, "PBE0-D3(BJ) zero-point energy": -5.5, "heating to 298 K": -5.4}, "PBE0-D3(BJ)_entropy_at_298_K_J_per_mol_K": -135, "ωB97M-V_Gibbs_energy_at_1_bar_kJ_per_mol": {"298 K": -14, "500 K": 14, "700 K": 43}, "D3(BJ)_dispersion's_part_of_PBE0's_value_kJ_per_mol": -7.3}, "saddle_in_PBE0-D3(BJ)": {"imaginary_wavenumber_cm⁻¹": 541, "breaking": [{"bond": "F–H", "length_Å": 1.117, "order": 0.42}, {"bond": "Sc–C", "length_Å": 3.67, "order": 0.03}], "forming": [{"bond": "C–H", "length_Å": 1.489, "order": 0.29}, {"bond": "Sc–F", "length_Å": 2.093, "order": 0.34}], "moving_hydrogen's_intrinsic_charge_e": 0.4, "centre's_intrinsic_charge_e": 1.35, "atoms_Å": "Sc 0.000 0.000 0.000; C 0.653 1.592 3.242; C 0.563 2.813 2.492; C -0.515 2.720 1.645; C -1.143 1.449 1.840; C -0.470 0.805 2.891; H 1.285 1.424 4.103; H 1.268 3.630 2.543; H -0.823 3.466 0.927; H -2.105 1.150 1.437; H -0.721 -0.148 3.330; C 0.429 -2.433 0.053; C -0.593 -2.243 -0.895; C -1.733 -1.767 -0.219; C -1.421 -1.695 1.155; C -0.088 -2.103 1.323; H 1.433 -2.774 -0.154; H -0.517 -2.421 -1.955; H -2.684 -1.526 -0.669; H -2.093 -1.374 1.936; H 0.461 -2.125 2.252; C 0.705 2.065 -1.183; C 1.475 1.019 -1.717; C 0.610 0.138 -2.394; C -0.703 0.643 -2.279; C -0.643 1.833 -1.528; H 1.075 2.874 -0.575; H 2.541 0.898 -1.600; H 0.904 -0.758 -2.916; H -1.594 0.197 -2.693; H -1.483 2.456 -1.261; F 1.677 0.351 1.202; H 1.318 0.853 2.134"}}, "rates": {"method": "Transition-state theory for this one path, with no tunnelling or recrossing, for a free precursor molecule in 100 Pa of the co-reactant. It's capped where the step or its reverse would outrun the collisions of hard spheres 5 Å across. Where the two bind by over about 90 kJ/mol, most of the precursor can be held as their complex, and reacts more slowly than this. It's the forward rate alone, in the high-pressure limit, so a small molecule at a reactor's pressure can be far slower, and a surface far faster. The rates aren't checked against measurements, and an error of 10 kJ/mol changes one 8-fold at 300 °C. The methods share their entropies, whose error can be tenfold too, and isn't in the spread.", "200 °C": "In every method it's at the cap that the reactants' meeting sets, 10^6.9 per s, so the energies don't limit it.", "300 °C": "In every method it's at the cap that the reactants' meeting sets, 10^6.9 per s, so the energies don't limit it.", "400 °C": {"log10_of_the_rate_per_s": {"ωB97M-V": 6.9, "PBE0-D3(BJ)": 6.9, "r²SCAN-D4": 6.9, "ωB97M(2)": 6.6, "CCSD(T)": 6.5}, "spread_across_methods_in_powers_of_ten": 0.3, "at the cap that the reactants' meeting sets": ["ωB97M-V", "PBE0-D3(BJ)", "r²SCAN-D4"]}}, "species": [{"species": "ScCp3", "name": "tris(cyclopentadienyl)scandium", "formula": "C15H15Sc", "spin": "singlet", "starts_relaxed": {"by the learned potential": 32, "by DFT, until clearly higher": 1}, "in_PBE0-D3(BJ)": {"bonds_to_the_centre": [{"ligand": "Cp", "count": 3, "binds": "by 5 of its 5 possible donor atoms", "distances_Å": {"Sc–C": [2.517, 2.517, 2.569, 2.569, 2.638]}, "sum_of_those_bonds'_orders": 0.98, "ligand's_intrinsic_charge_e": -0.44}], "angles_degrees": {"Cp–Sc–Cp": [120]}, "centre's_charge_e": {"intrinsic": 1.33, "Bader": 1.83}, "dipole_moment_D": 0.0, "highest_filled_level_eV": -5.31, "orbital_gap_eV": 3.8, "zero_point_energy_kJ_per_mol": 664.6, "entropy_at_298_K_J_per_mol_K": 475, "strongest_harmonic_infrared_bands_[cm⁻¹,km/mol]": [[308, 135], [808, 490], [818, 105], [930, 18], [1045, 78]], "atoms_Å": "Sc 0.000 0.000 0.000; C 0.573 0.477 2.404; C 1.081 1.593 1.701; C -0.010 2.336 1.226; C -1.188 1.654 1.567; C -0.828 0.514 2.320; H 1.165 -0.263 2.918; H 2.124 1.851 1.591; H 0.049 3.241 0.644; H -2.195 1.967 1.334; H -1.515 -0.192 2.758; C 1.041 -2.256 0.654; C 0.687 -2.315 -0.714; C -0.713 -2.279 -0.800; C -1.227 -2.198 0.514; C -0.144 -2.229 1.405; H 2.046 -2.275 1.049; H 1.378 -2.385 -1.538; H -1.301 -2.315 -1.702; H -2.273 -2.164 0.784; H -0.208 -2.176 2.479; C 0.843 1.783 -1.565; C 1.283 0.574 -2.150; C 0.156 -0.109 -2.631; C -0.985 0.631 -2.287; C -0.558 1.818 -1.649; H 1.479 2.542 -1.140; H 2.311 0.256 -2.249; H 0.162 -1.067 -3.124; H -2.008 0.364 -2.509; H -1.201 2.609 -1.300"}}, {"species": "HF", "name": "hydrogen fluoride", "formula": "HF", "smiles": "F", "spin": "singlet"}, {"species": "ScCp2F", "name": "bis(cyclopentadienyl)fluoroscandium", "formula": "C10H10FSc", "spin": "singlet", "starts_relaxed": {"by the learned potential": 32, "by DFT, until clearly higher": 2}, "in_PBE0-D3(BJ)": {"bonds_to_the_centre": [{"ligand": "Cp", "count": 1, "binds": "by 5 of its 5 possible donor atoms", "distances_Å": {"Sc–C": [2.465, 2.465, 2.475, 2.476, 2.476]}, "sum_of_those_bonds'_orders": 1.01, "ligand's_intrinsic_charge_e": -0.43}, {"ligand": "Cp", "count": 1, "binds": "by 5 of its 5 possible donor atoms", "distances_Å": {"Sc–C": [2.464, 2.464, 2.469, 2.469, 2.491]}, "sum_of_those_bonds'_orders": 1.01, "ligand's_intrinsic_charge_e": -0.43}, {"ligand": "F", "count": 1, "distances_Å": {"Sc–F": 1.87}, "bond_order": 0.75, "relaxed_force_constant_N_per_m": 296, "ligand's_intrinsic_charge_e": -0.56}], "angles_degrees": {"Cp–Sc–Cp": [135], "Cp–Sc–F": [112]}, "centre's_charge_e": {"intrinsic": 1.42, "Bader": 1.93}, "dipole_moment_D": 2.08, "highest_filled_level_eV": -6.55, "orbital_gap_eV": 5.02, "zero_point_energy_kJ_per_mol": 447.5, "entropy_at_298_K_J_per_mol_K": 437, "strongest_harmonic_infrared_bands_[cm⁻¹,km/mol]": [[412, 85], [613, 98], [807, 334], [812, 56], [1042, 68]], "atoms_Å": "Sc 0.000 0.000 0.000; C -1.198 -2.154 0.232; C -0.642 -2.144 -1.060; C -1.270 -1.113 -1.796; C -2.225 -0.499 -0.963; C -2.171 -1.130 0.294; H -0.929 -2.823 1.035; H 0.130 -2.804 -1.425; H -1.062 -0.848 -2.823; H -2.837 0.351 -1.220; H -2.776 -0.880 1.154; C 2.312 0.822 0.227; C 2.404 -0.518 -0.220; C 1.929 -1.353 0.810; C 1.512 -0.534 1.877; C 1.762 0.812 1.519; H 2.578 1.702 -0.338; H 2.794 -0.845 -1.173; H 1.868 -2.430 0.776; H 1.098 -0.876 2.815; H 1.535 1.683 2.114; F -0.547 1.776 -0.211"}}, {"species": "CpH", "name": "cyclopentadiene", "formula": "C5H6", "smiles": "C1=CCC=C1", "spin": "singlet"}], "run_times": ["search over shapes, conformers and spins, with the learned potential OrbMol-v2, 4 runs (2 to 31 atoms): 10 to 252 s each on 4 vCPUs (AMD EPYC, Intel Xeon).", "PBE0-D3(BJ) relaxations and vibrations, in the DFT code (31 atoms): 210 s on 16 vCPUs (AMD EPYC).", "single points in four functionals, with PBE0's charges and bond orders, in the DFT code, 2 runs (31 to 33 atoms): 160 to 177 s each on 16 vCPUs (AMD EPYC).", "PBE0-D3(BJ) relaxations and vibrations, in the DFT code, 2 runs (2 to 11 atoms): 4 to 23 s each on 4 vCPUs (AMD EPYC).", "single points in four functionals, with PBE0's charges and bond orders, in the DFT code, 2 runs (2 to 11 atoms): 9 to 40 s each on 4 vCPUs (AMD EPYC).", "PBE0-D3(BJ) relaxations and vibrations, in the DFT code (22 atoms): 220 s on 8 vCPUs (AMD EPYC).", "single points in four functionals, with PBE0's charges and bond orders, in the DFT code (22 atoms): 193 s on 8 vCPUs (AMD EPYC).", "CCSD(T) in a triple-zeta basis, and MP2 in a quadruple-zeta one, in the DFT code, 2 runs (31 to 33 atoms): 113 to 185 s each on one H100.", "CCSD(T) in a triple-zeta basis, and MP2 in a quadruple-zeta one, in the DFT code (2 atoms): 3 s on 4 vCPUs (AMD EPYC).", "CCSD(T) in a triple-zeta basis, and MP2 in a quadruple-zeta one, in the DFT code (22 atoms): 28 s on one H200.", "CCSD(T) in a triple-zeta basis, and MP2 in a quadruple-zeta one, in the DFT code (11 atoms): 24 s on 8 vCPUs (AMD EPYC).", "search for the saddle point, with the learned potential OrbMol-v2 (33 atoms): 827 s on 4 vCPUs (Intel Xeon).", "PBE0-D3(BJ) saddle search and vibrations, in the DFT code (33 atoms): 197 s on 16 vCPUs (AMD EPYC)."]}